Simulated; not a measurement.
{"formula": "NiHf8Te6", "space_group": "Pmmn", "property": "magnetic moments under pressure", "method": {"name": "r²SCAN, from cells of slightly less and more volume with the shape and atoms relaxed, at 0 K", "program": "dft", "known_error": "In our tests of r²SCAN on three strongly magnetic metals, the net moment's fall with pressure was within 12% of the measured one in two of them, but three times too small in YFe₂, and in 29 crystals whose d ln m/d ln V was 1 or more, another meta-GGA found no magnetic order in half, and typically differed by a factor of two in the rest."}, "notes": ["The values leave out spin–orbit coupling."], "caution": "The crystal's structure or ground state is in some doubt; see the notes after the results.", "values": {"log_moment_slope_with_log_volume": null, "hydrostatic_bulk_modulus_GPa": 65.1}, "structure": {"origin_choice": 2, "cell": {"a": 3.752, "b": 25.835, "c": 7.708}, "sites": [["Ni", "2a", 0.25, 0.25, 0.1582], ["Hf", "2a", 0.25, 0.25, 0.5529], ["Hf", "2b", 0.25, 0.75, 0.0811], ["Hf", "4e", 0.25, 0.1515, 0.9398], ["Hf", "4e", 0.25, 0.5529, 0.9412], ["Hf", "4e", 0.25, 0.6869, 0.7349], ["Te", "4e", 0.25, 0.0469, 0.7812], ["Te", "4e", 0.25, 0.0969, 0.2942], ["Te", "4e", 0.25, 0.668, 0.3546]], "relaxed_in": "r²SCAN", "starting_structure": "a calculated one from the Materials Cloud three-dimensional crystals database, as copied in the data set Massive Atomic Diversity"}, "ground_state": {"method": "r²SCAN", "program": "dft", "energy_above_hull_meV_per_atom": 11, "magnetic_order": "ferromagnetic", "kind_of_order_is_decided_in_this_method": false}, "notes_on_the_results": {"notes": ["With 2% less and more volume (steps of 0.02 in ln V), and the shape and atoms relaxed, in the same magnetic order, the pressure changes by +1.38 and −1.22 GPa, which is a bulk modulus of 65.1 GPa. Each 1% of volume changes a by 0.34%, b by 0.28% and c by 0.39%.", "The moments are too weak for a slope, at 0.021 μB per atom. From the squeezed cell to the stretched one, the integral of the spin density's size is 0.012, 0.021 and 0.035 μB per atom.", "The remaining notes are on the crystal's structure and ground state.", "The magnetic order is undecided, since the lowest states are too close to rank with confidence. DFT often gives a metal weak moments that the real one lacks, so this one's may not be real."]}, "run_times": {"this_property": ["r²SCAN relaxation in a fixed cell, 8 runs (30 atoms, 112 k-points, spin-polarised): from 3.2 min (3 steps) to 18 min (5 steps) on 16 vCPUs, summing to 97 min."]}}